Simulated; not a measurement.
{"formula": "BiZn2VO6", "space_group": "P-1", "property": "surface energy and band edges", "of": {"face": "(1 0 0)", "termination": "O, with O at 0.48 Å and O at 0.60 Å beneath it as cut"}, "method": {"name": "r²SCAN on a slab, with HSE06 for the band edges that are marked so", "program": "dft", "known_error": "In our tests on ten faces, ionisation energies were on average 0.4 eV off in HSE06 and 0.8 in r²SCAN, and up to 1.1 and 1.7 too low (MgO), and seven faces' affinities 0.3 and 0.4 eV off on average, and up to 0.9 and 1.2; the surface energy is untested."}, "notes": ["The cut breaks 8.6 Zn–O (1.96 to 2.09 Å) and 4.3 Bi–O (2.72 Å) bonds per nm², for the two new faces together.", "The slab is bare and stoichiometric. A learned potential (PET-OMat) chose its cut and starting positions, from which r²SCAN relaxed it, with its middle held. A reconstruction may have been missed."], "values": {"surface_energy_J_per_m2": 0.59, "ionisation_energy_eV": 6.58, "electron_affinity_eV": 3.55, "ionisation_energy_hse06_eV": 7.12, "electron_affinity_hse06_eV": 3.08, "gap_at_face_eV": 3.02, "tensile_surface_stress_averaged_over_directions_N_per_m": 0.2, "outer_atoms_move_out_from_slab_middle_A": {"O": -0.54}}, "structure": {"cell": {"a": 5.725, "b": 6.863, "c": 6.897, "alpha": 80.32, "beta": 79.11, "gamma": 80.56}, "sites": [["Bi", "2i", 0.2157, 0.2963, 0.2147], ["Zn", "2i", 0.2762, 0.9082, 0.5885], ["Zn", "2i", 0.2792, 0.3876, 0.6719], ["V", "2i", 0.2284, 0.8052, 0.1148], ["O", "2i", 0.009, 0.3131, 0.8941], ["O", "2i", 0.135, 0.6605, 0.6209], ["O", "2i", 0.1393, 0.9848, 0.279], ["O", "2i", 0.3373, 0.9058, 0.8823], ["O", "2i", 0.3581, 0.1904, 0.494], ["O", "2i", 0.4448, 0.6222, 0.1944]], "relaxed_in": "r²SCAN", "starting_structure": "a calculated one from the Materials Project", "slab": {"atoms": 60, "thickness_A": 16.7, "surface_cell": {"a": 6.86, "b": 6.9, "gamma": 80.3}}}, "ground_state": {"method": "r²SCAN", "program": "dft", "energy_above_hull_meV_per_atom": 3, "magnetic_order": "none"}, "notes_on_the_results": {"notes": ["The values leave out spin–orbit coupling, which takes the crystal's gap from 3.02 to 2.99 eV, and can move both band edges.", "The remaining notes are on the crystal's structure and ground state.", "Without spin–orbit coupling, a wide gap in r²SCAN of an oxide of Bi is typically within about 10% of the measured edge of absorption."]}, "run_times": {"this_property": ["The learned potential PET-OMat, first guess at the structure, which DFT may not use (20 atoms): 8 s on 4 vCPUs (Intel Xeon).", "The learned potential PET-OMat, screening and relaxations of candidate slabs, 4 runs: from 89 s (at most 128 atoms, 1 face) to 9.8 min (at most 128 atoms, 15 faces) on 16 vCPUs (Intel Xeon), summing to 17 min.", "r²SCAN relaxation in a fixed cell, 8 runs (9 k-points, cell with vacuum): from 22 s (40 atoms, 9 steps) to 50 s (60 atoms, 8 steps) on 16 vCPUs (AMD EPYC), summing to 4.3 min.", "r²SCAN single point, 9 runs (cell with vacuum): from 11 s (40 atoms, 6 k-points) to 27 s (60 atoms, 12 k-points) on 16 vCPUs (AMD EPYC), summing to 2.7 min.", "r²SCAN single point, 6 runs: from 19 s (20 atoms, 45 k-points) to 39 s (40 atoms, 6 k-points, cell with vacuum) on 4 vCPUs (AMD EPYC), summing to 3.1 min.", "r²SCAN single point with band energies, 4 runs (60 atoms, cell with vacuum): from 40 s (9 k-points, bands at 20 k-points) to 62 s (12 k-points, bands at 29 k-points) on 16 vCPUs (AMD EPYC), summing to 3.4 min.", "r²SCAN single point with band energies, 2 runs (20 atoms, bands at 1 k-point): 12 s (30 k-points) and 13 s (36 k-points) on 4 vCPUs (AMD EPYC).", "HSE06 single point with band energies (20 atoms, 30 k-points, bands at 5 k-points): 24 s on 16 vCPUs (AMD EPYC).", "HSE06 single point, 4 runs (40 atoms, cell with vacuum): from 6.1 min to 9.1 min (both of those: 6 k-points) on 16 vCPUs (AMD EPYC), summing to 28 min.", "Together these used 15 vCPU-hours.", "These runs were for 4 cuts of its faces together."]}}